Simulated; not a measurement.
{"formula": "PdGaAl4", "space_group": "I4_1/amd", "property": "plasma frequency and Fermi velocity", "method": {"name": "r²SCAN", "program": "The DFT code and BoltzTraP2 26.3.1", "known_error": "In our tests on 28 metals, its plasma frequencies missed the measured ones by 13% in the median and were mostly too high, most of all in the magnets Fe and FeSn, at 1.7 and 2.6 times the measured."}, "notes": ["BoltzTraP2 interpolated the bands from 278 irreducible k-points. The sums over the Fermi surface are at 300 K, without spin–orbit coupling. The plasma frequency is Drude's, unscreened. All electrons are taken to have one mean free path λ, which isn't calculated. Correlations that make electrons heavier are left out."], "values": {"plasma_frequency_eV": 5.57, "rms_fermi_velocity_1e5_m_per_s": 10.0, "resistivity_times_mean_free_path_1e-16_ohm_m2": 17.1, "lowest_plasma_frequency_eV": 5.34, "highest_plasma_frequency_eV": 6.01, "resistivity_times_mean_free_path_along_best_axis_1e-16_ohm_m2": 15.4, "resistivity_times_mean_free_path_along_worst_axis_1e-16_ohm_m2": 18.2}, "structure": {"origin_choice": 2, "cell": {"a": 5.943, "c": 11.927}, "sites": [["Pd", "4a", 0, 0.75, 0.125], ["Ga", "4b", 0, 0.25, 0.375], ["Al", "16f", 0.2386, 0, 0]], "relaxed_in": "r²SCAN", "starting_structure": "a calculated one from the Alexandria database"}, "ground_state": {"method": "r²SCAN", "program": "dft", "energy_above_hull_meV_per_atom": 0, "magnetic_order": "none"}, "notes_on_the_results": {"notes": ["The plasma frequency is 5.34 eV in the ab plane and 6.01 along c, with a root mean square of 5.57. On their own k-mesh, these sums have 0.21 states per eV and atom at the Fermi level.", "The resistivity times λ is 18.2 × 10⁻¹⁶ Ω m² in the ab plane and 15.4 along c, with a harmonic mean of 17.1.", "The remaining notes are on the crystal's structure and ground state.", "The crystal's relaxation began in space group Imma with 12 atoms in the primitive cell, and ended within 0.03 Å of the higher symmetry of space group I4_1/amd."]}, "run_times": {"this_property": ["r²SCAN single point with band energies (12 atoms, 200 k-points, bands at 46 k-points): 13 s on 4 vCPUs (AMD EPYC).", "r²SCAN single point with band energies, 4 runs (12 atoms, 200 k-points): from 7 s (bands at 100 k-points) to 16 s (bands at 320 k-points) on 16 vCPUs (AMD EPYC), summing to 48 s.", "BoltzTraP2, band interpolation and Boltzmann transport, 3 runs (12 atoms, 6 bands): from 7 s (46 irreducible k-points) to 10 s (278 irreducible k-points) on 4 vCPUs (AMD EPYC), summing to 24 s.", "Together these used 15 vCPU-minutes."]}}